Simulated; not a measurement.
{"formula": "Mg3NiIr2", "space_group": "Cmmm", "property": "Mössbauer parameters", "of": {"nucleus": "193Ir"}, "method": {"name": "r²SCAN", "program": "dft", "known_error": "These runs use the DFT code's usual PAW data, as the ground state did."}, "notes": ["The hyperfine field rests on the calculated magnetic order, leaves out its orbital and dipolar parts, which can be as large, and isn't given as a value. It has hardly been tested at this nucleus, and may be several times off.", "Spin–orbit coupling is left out, which can move the gradients at and beside Ir. In our tests it moved some heavy elements' by next to nothing, and Bi's in Bi₂Se₃ by over half.", "The gradients are those of the magnetic state, whose order, uneven filling of the orbitals or slight distortion can give a site a gradient or an asymmetry that the structure's symmetry forbids."], "caution": "The crystal's structure or ground state is in some doubt; see the notes after the results.", "values": {"sites": {"Ir": {"isomer_shift_mm_per_s": -0.13, "quadrupole_splitting_mm_per_s": -0.62, "Vzz_1e21_V_per_m2": -3.98, "asymmetry": 0.17, "Vzz_axis": "along c", "contact_hyperfine_field_T": null}}}, "structure": {"cell": {"a": 4.299, "b": 12.917, "c": 3.13}, "sites": [["Mg", "2a", 0, 0, 0], ["Mg", "4i", 0, 0.3329, 0], ["Ni", "2c", 0.5, 0, 0.5], ["Ir", "4j", 0, 0.1631, 0.5]], "relaxed_in": "r²SCAN", "starting_structure": "a calculated one from the Alexandria database"}, "ground_state": {"method": "r²SCAN", "program": "dft", "energy_above_hull_meV_per_atom": 81, "magnetic_order": "antiferromagnetic"}, "notes_on_the_results": {"notes": ["The parameters are for atoms at rest. Velocities are for the γ ray of 73 keV. The splitting has the sign of eQVzz, for the ground level's tabulated quadrupole moment Q of +751 mb (Stone, IAEA, INDC(NDS)-0833, 2021).", "At Ir the calculation gives a contact hyperfine field of size 4.9 T.", "By Löwdin's projections in the DFT code, Ir's d orbitals hold 8.65 electrons, and dxy + dx²−y² − (dxz + dyz)/2 − dz² is +0.03, with z along the axis of Vzz. These counts move charge from anions to cations, so they compare only between sites with like neighbours, and to about 0.03 electron. A positive imbalance makes Vzz more positive, but uneven p orbitals, which aren't counted, often outweigh it.", "The isomer shift is against Ir metal, from the density at the nucleus by a straight line that is fitted to the measured shifts of 7 sites. So few sites make the known error itself unsure, and five of them are complex ions, which we calculated in salts of our own choice.", "The remaining notes are on the crystal's structure and ground state.", "DFT often gives a metal weak moments that the real one lacks, so this one's may not be real."]}, "run_times": {"this_property": ["r²SCAN single point with electric field gradients (12 atoms, 1,056 k-points, spin-polarised): 66 s on 16 vCPUs (Intel Xeon).", "r²SCAN single point with electric field gradients on a coarser k-mesh as a check (12 atoms, 504 k-points, spin-polarised): 65 s on 4 vCPUs (Intel Xeon).", "r²SCAN single point (12 atoms, 480 k-points, spin-polarised): 19 s on 16 vCPUs (AMD EPYC).", "Together these used 27 vCPU-minutes."]}}